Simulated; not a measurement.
{"formula": "YCl3", "space_group": "C2/m", "property": "Seebeck coefficient against doping and temperature", "of": {"carriers": "electrons"}, "method": {"name": "Boltzmann equation at a constant relaxation time, on HSE06's bands with spin–orbit coupling, as our own script fitted them to its levels and r²SCAN's", "program": "The DFT code and BoltzTraP2 26.3.1", "known_error": "In our only tests with gaps over 1 eV in r²SCAN, on three oxides and TiCoSb, whose gaps reach 2.2 eV, it fell short of all 14 measured coefficients, typically by a third."}, "notes": ["BoltzTraP2 interpolated the bands from 189 k-points that symmetry leaves distinct, and misses further points near the edges by about 1 meV.", "Each mass is that of one parabolic band with as many electrons and the same conductivity or Seebeck coefficient.", "The values without an axis are for grains of all orientations side by side. In so low a symmetry the axes are the conductivity's principal ones, which are found anew at each doping and temperature.", "While one sign of carrier conducts, the coefficient depends on how the relaxation time changes with energy, and not on its length. The second set of values has scattering in proportion to the density of states, which in doped crystals missed measurements by more, nearly always falling short, and sometimes had the wrong sign.", "Doping only moves the Fermi level in the static crystal's bands, which is crude at 10²¹ per cm³. Phonon drag and polarons are left out, and whether the crystal can be so doped or so heated isn't calculated.", "The remaining notes are on the crystal's structure and ground state.", "A real form can lie above another if it is made at high pressure or temperature. DFT can also misrank two forms, as r²SCAN puts rutile above anatase, and hcp Co above bcc.", "The gap of a halide in r²SCAN+rVV10 is typically 25 to 35% too narrow, by our tests."], "caution": "Some of these results are doubtful; see the notes after them.", "structure": {"cell": {"a": 6.855, "b": 11.826, "c": 6.332, "beta": 110.98}, "sites": [["Y", "4g", 0, 0.1663, 0], ["Cl", "4i", 0.22, 0, 0.2527], ["Cl", "8j", 0.2408, 0.178, 0.755]], "relaxed_in": "r²SCAN+rVV10", "starting_structure": "a measured one from the Crystallography Open Database"}, "values": {"net_doping_per_cm3": [1e+18, 1e+19, 1e+20, 1e+21], "seebeck_coefficient_microvolt_per_K": {"300 K": [-624, -427, -243, -90], "600 K": [-725, -527, -331, -148], "900 K": [-771, -572, -375, -182]}, "seebeck_coefficient_with_scattering_by_density_of_states_microvolt_per_K": {"300 K": [-505, -310, -140, -56], "600 K": [-641, -444, -253, -99], "900 K": [-707, -509, -313, -134]}, "seebeck_coefficient_by_axis_microvolt_per_K": {"best conducting": {"300 K": [-605, -409, -227, -96], "600 K": [-730, -532, -336, -149], "900 K": [-774, -575, -377, -184]}, "second": {"300 K": [-624, -427, -247, -88], "600 K": [-720, -522, -327, -151], "900 K": [-772, -574, -377, -187]}, "third": {"300 K": [-656, -458, -263, -84], "600 K": [-726, -528, -330, -140], "900 K": [-764, -566, -368, -172]}}, "conductivity_over_relaxation_time_1e18_per_ohm_m_s": {"300 K": [0.02, 0.2, 1.9, 16], "600 K": [0.016, 0.16, 1.6, 14], "900 K": [0.013, 0.13, 1.3, 12]}, "conductivity_over_relaxation_time_by_axis_1e18_per_ohm_m_s": {"best conducting": {"300 K": [0.024, 0.24, 2.2, 19], "600 K": [0.018, 0.18, 1.8, 16], "900 K": [0.015, 0.15, 1.5, 14]}, "second": {"300 K": [0.022, 0.22, 2.1, 16], "600 K": [0.018, 0.18, 1.7, 15], "900 K": [0.015, 0.15, 1.4, 13]}, "third": {"300 K": [0.014, 0.14, 1.5, 13], "600 K": [0.013, 0.13, 1.3, 11], "900 K": [0.01, 0.1, 1.0, 9.3]}}, "fermi_level_above_the_conduction_band_bottom_eV": {"300 K": [-0.11, -0.05, 0.02, 0.12], "600 K": [-0.3, -0.18, -0.06, 0.09], "900 K": [-0.51, -0.33, -0.15, 0.05]}, "conductivity_mass_in_electron_masses": {"300 K": [1.4, 1.4, 1.5, 1.8], "600 K": [1.7, 1.7, 1.8, 2.0], "900 K": [2.1, 2.1, 2.1, 2.3]}, "seebeck_mass_in_electron_masses": {"300 K": [2.7, 2.8, 3.0, 3.2], "600 K": [3.0, 3.0, 3.0, 3.0], "900 K": [2.9, 2.9, 2.8, 2.7]}, "highest_power_factor_over_relaxation_time_1e10_W_per_m_K2_s": {"300 K": 15, "600 K": 31, "900 K": 40}, "doping_at_that_power_factor_per_cm3": {"300 K": 4e+20, "600 K": 8e+20, "900 K": 1e+21}, "seebeck_coefficient_at_that_power_factor_microvolt_per_K": {"300 K": -144, "600 K": -168, "900 K": -182}, "gap_of_these_bands_eV": 5.9}, "ground_state": {"method": "r²SCAN+rVV10", "program": "dft", "energy_above_hull_meV_per_atom": 29, "magnetic_order": "none"}, "notes_on_the_results": {"notes": ["The bands are r²SCAN's, corrected by a fit to HSE06's own levels at 53 k-points. Near the edges the fit misses a point that is left out of it by about 3 meV, on average.", "The bands have a gap of 5.90 eV, against a gap of 5.04 eV in r²SCAN with spin–orbit coupling.", "Within 0.3 eV of their bottom, the conduction bands have minima at the zone-boundary point k = (0, 1, 0) (one valley), at the zone-boundary point k = (0.5, 0.5, −0.5) (2 valleys, 0.04 eV higher) and at a point near k = (0.61, 0, −0.52) (2 valleys, 0.15 eV higher). Here k is in the reciprocal axes of the conventional cell. Valleys with a barrier of under 15 meV between them count as one.", "The highest power factor is sought among the dopings of 10¹⁷ to 10²¹ per cm³ that give the coefficient the carriers' own sign, and leave the Fermi level within 0.5 eV of the gap. At 900 K it is still rising at one of those limits.", "The remaining notes are on the crystal's structure and ground state.", "The crystal lies 29 meV per atom above another structure of this formula, one from our own calculations in space group Cmcm."]}, "run_times": {"this_property": ["r²SCAN single point, 2 runs (8 atoms): 6 s (36 k-points) and 11 s (180 k-points) on 4 vCPUs (AMD EPYC).", "r²SCAN single point with band energies, 2 runs (8 atoms, 36 k-points): 7 s (bands at 10 k-points) and 17 s (bands at 97 k-points) on 4 vCPUs (AMD EPYC).", "r²SCAN+SOC single point with band energies, 4 runs (8 atoms, 36 k-points): from 7 s (bands at 10 k-points) to 27 s (bands at 169 k-points) on 16 vCPUs (AMD EPYC), summing to 55 s.", "Gaussian-process model of a hybrid's correction to the bands, 3 runs: 1 to 2 s each on 4 vCPUs (Intel Xeon), summing to 5 s.", "HSE06+SOC single point with band energies, 2 runs (8 atoms, 3×3×3 k-mesh, light settings): 56 s (bands at 19 k-points) and 74 s (bands at 24 k-points) on 16 vCPUs (AMD EPYC).", "BoltzTraP2, band interpolation and Boltzmann transport (8 atoms, 15 bands, 189 irreducible k-points): 5 s on 4 vCPUs (Intel Xeon).", "BoltzTraP2, band interpolation and search for valleys (8 atoms, 15 bands, 189 irreducible k-points): 2 s on 4 vCPUs (Intel Xeon).", "Together these used 53 vCPU-minutes."]}}